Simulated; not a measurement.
{"formula": "Cu2Zn", "space_group": "Cmcm", "property": "Bader charges", "method": {"name": "r²SCAN, with Bader's analysis of the density", "program": "our DFT code", "known_error": "In our tests on over 100 crystals, our DFT code's and VASP's mean charges of an element differed by 0.01 e in the median, and by about 0.3 e at most, in perchlorates, where our DFT code's match a calculation with all the electrons."}, "notes": ["A Bader charge is not an oxidation state: in a salt it's usually smaller, and in an alloy it also counts how the atoms share the space.", "Our own script averages the atoms' charges, and gives any maximum of the density on a bond between two like atoms of a non-metal or metalloid to those atoms.", "Electrons between the atoms, as in an electride, count as an atom's unless the density has a maximum there."], "structure": {"cell": {"a": 7.711, "b": 4.446, "c": 4.224}, "sites": [["Cu", "8g", 0.1681, 0.1685, 0.25], ["Zn", "4c", 0, 0.6759, 0.25]], "relaxed_in": "r²SCAN", "starting_structure": "a calculated one from the Alexandria database"}, "values": {"mean_charges_e": {"Cu": -0.1, "Zn": 0.19}, "mean_basin_volumes_Å3": {"Cu": 12.1, "Zn": 11.9}}, "ground_state": {"method": "r²SCAN", "program": "our DFT code", "energy_above_hull_meV_per_atom": 5, "magnetic_order": "none"}, "run_times": {"this_property": ["Our DFT code, r²SCAN single point with Bader charges (6 atoms, 1,152 k-points): 25 s on 4 vCPUs (AMD EPYC)."]}}